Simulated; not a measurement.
{"pair": "La–Ta", "atomic_numbers": [57, 73], "series": ["Short-range repulsion between La and another atom", "Short-range repulsion between Ta and another atom"], "about": "The energy of two neutral atoms as they're pushed together, over that of the separate atoms in the same method. It sets how an ion scatters and slows in plasma etching, sputtering and implantation. Each value is that of the lowest electronic state found with the nuclei at rest. A real collision can be too fast to stay in that state, and can eject electrons, and in a solid the neighbours change the last few eV.", "method": "All-electron calculations in PySCF, spin-unrestricted, with scalar relativity (spin-free X2C), Gaussian nuclei, density fitting and no spin–orbit coupling. The basis is Dyall's uncontracted all-electron triple-zeta one, to which we added even-tempered diffuse functions, and d and f functions in its gaps. It has no counterpoise correction. Of the functionals, r²SCAN is the main one, and only ωB97M-V has a term for dispersion.", "search": "At each distance r²SCAN searched the spins and the numbers of filled σ, π, δ and φ orbitals, in the like double-zeta basis, with real orbitals and the symmetry C2v. It moved one electron at a time, tried the neighbouring distances' configurations and orbitals, and tried opposite spins on the two atoms. The other methods ranked up to twelve of its configurations within 2 eV of its lowest, in that basis. Its own lowest few and each of theirs were then run in the triple-zeta basis, where each method gives its lowest. They all start from r²SCAN's orbitals, so they can miss a state that it puts higher or lacks, as where Hartree–Fock would part the two spins further, or slide into another of the same symmetry. No solution's stability was tested, so one may be a saddle point, and too high. For each free atom, up to eight within 2 eV were run in every method. A d-block atom was also run from every high-spin filling of its s and d orbitals, and of their hybrids. Under about 100 eV, Hartree–Fock then made a like search of its own for the pair, and gives the lower of its two results. MP2 and CCSD(T) weren't run on that search's states.", "correlated_methods": "CCSD(T) is unrestricted MP2 in the triple-zeta basis, plus the difference between CCSD(T) and MP2 in the double-zeta one, without its highest empty orbitals. For the pair it's the lowest over the configurations that are lowest in r²SCAN, ωB97M-V or MP2. A run with an amplitude over 0.6 has broken down, and isn't counted, for the pair or for an atom. CCSD(T) also needs the same Hartree–Fock determinant in both bases. So under 100 eV it isn't given where a jump in the difference between their MP2 correlation energies suggests otherwise, as at about 0.2% of points. MP2 and CCSD(T) correlate the outer 36 of the 130 electrons, and are given only at distances where a gap still lies between those and the rest. In MP2 tests of four heavy pairs that freeze shallow shells, that raised the repulsion by up to 4% at 20 to 110 eV, and by up to 16% at a few eV.", "formulas": "ZBL, Kr–C and Molière aren't calculations of this pair. They're the general screened Coulomb formulas that simulators of sputtering and implantation use, with the last two on Firsov's screening length, as in SDTrimSP's manual (Mutzke et al., report IPP 2019-02).", "numerical_checks": "A sample of 89 pairs was searched again, about twice as widely. Atoms with open d shells are the hardest to search, and there is one such atom in 39 of those pairs, and two in 14. Of the sample's 1845 distances, the second search was over 0.05 eV lower at 5 (at worst by 0.08 eV, for Mg–La at 2.2 Å, or 4% of its energy of 2.11 eV), and the first at 4 (at worst by 0.12 eV, for Br–Zr at 2 Å, or 7.1% of its energy of -1.67 eV). At 24 test geometries of 12 pairs, a much finer grid, exact integrals on the same density, and dropping fewer nearly dependent functions each moved r²SCAN's repulsion by at most 0.004 eV, and at most 0.7%.", "lab_check": "This sort of pair hasn't been checked against measurements, which we have only for pairs of noble gases. Pairs of noble gases missed our check against 26 curves of 14 pairs, which were fitted to the scattering of fast beams between 1954 and 1974, and mostly come from one review (Leonas, Sov. Phys. Usp. 15, 266 (1973)). At the middles of those curves, from 0.4 to 78 eV, r²SCAN's closest approach is off by a mean 5.4% (the mark was 5%, the signed mean is +3.7% and the worst 13%), CCSD(T)'s by 5.4% and the ZBL formula's by 9.7%. In its changes between pairs, of a mean 0.61 Å, r²SCAN is off by 21% (the mark was a third), with the right sign in 219 of the 222 over 0.1 Å.", "doubts": ["CCSD(T) puts the free La atom's configuration that is lowest in r²SCAN 0.4 eV over another. So the two methods' curves end in unlike atoms, and r²SCAN's last few eV are less sure, as are the formulas' errors against them.", "All the methods lack spin–orbit coupling, which is strong in Ta. In rough tests of six pairs with W, Pt, Pb or Bi (smeared r²SCAN without spin, in the double-zeta basis), it raised the repulsion by 8 to 48% at 2 to 5 eV, and moved it by up to 5% near 35 eV, and by at most 0.6% over 200 eV. So the last few eV are probably too low, and the free atom's spin needn't be the real one's.", "Some of these results are doubtful; see the notes after them."], "free_atoms_in_r²SCAN": {"La": {"spin": 3, "highest_filled_level_eV": -2.94, "spin_in_other_methods": {"LDA": 1, "PBE0": 1, "ωB97M-V": 1, "MP2": 1, "CCSD(T)": 1}}, "Ta": {"spin": 3, "highest_filled_level_eV": -4.72}}, "energies_eV": [{"distance_Å": 0.4, "r²SCAN": 8659.4, "LDA": 8639.4, "PBE0": 8654.8, "ωB97M-V": 8659.6, "Hartree–Fock": 8667.6, "MP2": 8666.6, "CCSD(T)": 8667.7, "ZBL": 9843.8, "Kr–C": 8519.4, "Molière": 10364.4}, {"distance_Å": 0.45, "r²SCAN": 5974.4, "LDA": 5958.5, "PBE0": 5971.8, "ωB97M-V": 5975.8, "Hartree–Fock": 5984.1, "ZBL": 6924.9, "Kr–C": 5913.8, "Molière": 7472.1}, {"distance_Å": 0.5, "r²SCAN": 4268.3, "LDA": 4254.9, "PBE0": 4266.9, "ωB97M-V": 4270.4, "Hartree–Fock": 4279.9, "ZBL": 4983.8, "Kr–C": 4199.0, "Molière": 5467.6}, {"distance_Å": 0.6, "r²SCAN": 2331.3, "LDA": 2320.2, "PBE0": 2331.4, "ωB97M-V": 2334.4, "Hartree–Fock": 2348.1, "ZBL": 2721.3, "Kr–C": 2232.7, "Molière": 3022.0}, {"distance_Å": 0.7, "r²SCAN": 1329.2, "LDA": 1320.3, "PBE0": 1330.2, "ωB97M-V": 1332.4, "Hartree–Fock": 1346.3, "MP2": 1337.0, "CCSD(T)": 1340.7, "ZBL": 1566.7, "Kr–C": 1251.8, "Molière": 1720.9}, {"distance_Å": 0.8, "r²SCAN": 785.4, "LDA": 777.7, "PBE0": 786.9, "ωB97M-V": 788.2, "Hartree–Fock": 803.6, "MP2": 787.6, "CCSD(T)": 793.5, "ZBL": 938.5, "Kr–C": 728.6, "Molière": 1000.9}, {"distance_Å": 0.9, "r²SCAN": 481.5, "LDA": 475.0, "PBE0": 483.1, "ωB97M-V": 484.0, "Hartree–Fock": 498.2, "MP2": 483.1, "CCSD(T)": 488.4, "ZBL": 580.3, "Kr–C": 435.5, "Molière": 591.5}, {"distance_Å": 1.0, "r²SCAN": 301.9, "LDA": 296.1, "PBE0": 303.3, "ωB97M-V": 304.0, "Hartree–Fock": 317.2, "MP2": 302.9, "CCSD(T)": 307.7, "ZBL": 368.7, "Kr–C": 265.4, "Molière": 353.9}, {"distance_Å": 1.1, "r²SCAN": 191.3, "LDA": 186.3, "PBE0": 192.4, "ωB97M-V": 193.1, "Hartree–Fock": 204.6, "MP2": 192.0, "CCSD(T)": 196.0, "ZBL": 239.9, "Kr–C": 164.1, "Molière": 213.9}, {"distance_Å": 1.2, "r²SCAN": 122.8, "LDA": 118.6, "PBE0": 123.8, "ωB97M-V": 124.7, "Hartree–Fock": 134.6, "MP2": 123.6, "CCSD(T)": 127.0, "ZBL": 159.4, "Kr–C": 102.6, "Molière": 130.4}, {"distance_Å": 1.3, "r²SCAN": 78.46, "LDA": 74.89, "PBE0": 79.41, "ωB97M-V": 80.26, "Hartree–Fock": 88.98, "MP2": 79.01, "CCSD(T)": 82.1, "ZBL": 108.0, "Kr–C": 64.72, "Molière": 80.02}, {"distance_Å": 1.4, "r²SCAN": 49.83, "LDA": 46.74, "PBE0": 50.57, "ωB97M-V": 51.24, "Hartree–Fock": 58.89, "MP2": 50.21, "CCSD(T)": 52.88, "ZBL": 74.47, "Kr–C": 41.1, "Molière": 49.4}, {"distance_Å": 1.5, "r²SCAN": 30.64, "LDA": 27.76, "PBE0": 31.14, "ωB97M-V": 31.7, "Hartree–Fock": 38.57, "MP2": 30.69, "CCSD(T)": 33.13, "ZBL": 52.17, "Kr–C": 26.25, "Molière": 30.65}, {"distance_Å": 1.6, "r²SCAN": 17.91, "LDA": 15.33, "PBE0": 18.32, "ωB97M-V": 18.92, "Hartree–Fock": 25.08, "MP2": 17.74, "CCSD(T)": 20.01, "ZBL": 37.06, "Kr–C": 16.85, "Molière": 19.11}, {"distance_Å": 1.8, "r²SCAN": 4.308, "LDA": 2.152, "PBE0": 4.613, "ωB97M-V": 5.231, "Hartree–Fock": 10.34, "MP2": 3.852, "CCSD(T)": 5.753, "ZBL": 19.38, "Kr–C": 7.025, "Molière": 7.508}, {"distance_Å": 2.0, "r²SCAN": -0.898, "LDA": -2.806, "PBE0": -0.768, "ωB97M-V": -0.195, "Hartree–Fock": 3.812, "MP2": -1.462, "CCSD(T)": -0.013, "ZBL": 10.53, "Kr–C": 2.966, "Molière": 2.987}, {"distance_Å": 2.2, "r²SCAN": -2.913, "LDA": -4.558, "PBE0": -2.747, "ωB97M-V": -2.109, "Hartree–Fock": 1.41, "MP2": -3.321, "CCSD(T)": -2.235, "ZBL": 5.888, "Kr–C": 1.265, "Molière": 1.2}], "closest_approach": {"about": "The turning point of a head-on collision with that energy in the centre-of-mass frame, by interpolating each method's energies.", "values": [{"energy_eV": 1, "distance_Å": {"r²SCAN": 1.903, "LDA": 1.833, "PBE0": 1.91, "ωB97M-V": 1.935, "MP2": 1.883, "CCSD(T)": 1.948, "ZBL": 2.851, "Kr–C": 2.256, "Molière": 2.24}, "formulas'_errors_in_%_of_r²SCAN's_distance": {"ZBL": 49.8, "Kr–C": 18.5, "Molière": 17.7}, "of_the_methods_but_Hartree–Fock": {"spread_in_%_of_r²SCAN's_distance": 6.1, "against_ZBL": "all stop the atoms closer together"}}, {"energy_eV": 3, "distance_Å": {"r²SCAN": 1.835, "LDA": 1.779, "PBE0": 1.843, "ωB97M-V": 1.861, "Hartree–Fock": 2.048, "MP2": 1.822, "CCSD(T)": 1.873, "ZBL": 2.441, "Kr–C": 1.997, "Molière": 1.999}, "formulas'_errors_in_%_of_r²SCAN's_distance": {"ZBL": 33.0, "Kr–C": 8.8, "Molière": 8.9}, "of_the_methods_but_Hartree–Fock": {"spread_in_%_of_r²SCAN's_distance": 5.1, "against_ZBL": "all stop the atoms closer together"}}, {"energy_eV": 10, "distance_Å": {"r²SCAN": 1.693, "LDA": 1.66, "PBE0": 1.698, "ωB97M-V": 1.708, "Hartree–Fock": 1.807, "MP2": 1.688, "CCSD(T)": 1.72, "ZBL": 2.017, "Kr–C": 1.719, "Molière": 1.738}, "formulas'_errors_in_%_of_r²SCAN's_distance": {"ZBL": 19.2, "Kr–C": 1.5, "Molière": 2.7}, "of_the_methods_but_Hartree–Fock": {"spread_in_%_of_r²SCAN's_distance": 3.5, "against_ZBL": "all stop the atoms closer together"}}, {"energy_eV": 30, "distance_Å": {"r²SCAN": 1.504, "LDA": 1.486, "PBE0": 1.507, "ωB97M-V": 1.511, "Hartree–Fock": 1.559, "MP2": 1.504, "CCSD(T)": 1.52, "ZBL": 1.664, "Kr–C": 1.47, "Molière": 1.505}, "formulas'_errors_in_%_of_r²SCAN's_distance": {"ZBL": 10.6, "Kr–C": -2.3, "Molière": 0.0}, "of_the_methods_but_Hartree–Fock": {"spread_in_%_of_r²SCAN's_distance": 2.3, "against_ZBL": "all stop the atoms closer together"}}, {"energy_eV": 100, "distance_Å": {"r²SCAN": 1.246, "LDA": 1.237, "PBE0": 1.248, "ωB97M-V": 1.25, "Hartree–Fock": 1.272, "MP2": 1.247, "CCSD(T)": 1.255, "ZBL": 1.32, "Kr–C": 1.206, "Molière": 1.254}, "formulas'_errors_in_%_of_r²SCAN's_distance": {"ZBL": 6.0, "Kr–C": -3.2, "Molière": 0.7}, "of_the_methods_but_Hartree–Fock": {"spread_in_%_of_r²SCAN's_distance": 1.4, "against_ZBL": "all stop the atoms closer together"}}, {"energy_eV": 300, "distance_Å": {"r²SCAN": 1.001, "LDA": 0.997, "PBE0": 1.002, "ωB97M-V": 1.003, "Hartree–Fock": 1.013, "MP2": 1.002, "CCSD(T)": 1.006, "ZBL": 1.047, "Kr–C": 0.975, "Molière": 1.033}, "formulas'_errors_in_%_of_r²SCAN's_distance": {"ZBL": 4.6, "Kr–C": -2.6, "Molière": 3.1}, "of_the_methods_but_Hartree–Fock": {"spread_in_%_of_r²SCAN's_distance": 0.8, "against_ZBL": "all stop the atoms closer together"}}, {"energy_eV": 1000, "distance_Å": {"r²SCAN": 0.753, "LDA": 0.752, "PBE0": 0.753, "ωB97M-V": 0.754, "Hartree–Fock": 0.757, "MP2": 0.754, "CCSD(T)": 0.755, "ZBL": 0.787, "Kr–C": 0.741, "Molière": 0.8}, "formulas'_errors_in_%_of_r²SCAN's_distance": {"ZBL": 4.5, "Kr–C": -1.7, "Molière": 6.2}, "of_the_methods_but_Hartree–Fock": {"spread_in_%_of_r²SCAN's_distance": 0.5, "against_ZBL": "all stop the atoms closer together"}}, {"energy_eV": 3000, "distance_Å": {"r²SCAN": 0.557, "LDA": 0.556, "PBE0": 0.557, "ωB97M-V": 0.557, "Hartree–Fock": 0.558, "ZBL": 0.583, "Kr–C": 0.552, "Molière": 0.601}, "formulas'_errors_in_%_of_r²SCAN's_distance": {"ZBL": 4.7, "Kr–C": -0.9, "Molière": 7.9}, "of_the_methods_but_Hartree–Fock": {"spread_in_%_of_r²SCAN's_distance": 0.1, "against_ZBL": "all stop the atoms closer together"}}]}, "momentum_transfer_cross_section": {"about": "The classical scattering integral of 1 − cos θ over the impact area, at that energy in the centre-of-mass frame, by our own quadrature. A calculated curve counts only where it's positive, so the pair's attraction is left out. The nuclear stopping is the energy that the moving atom loses to one at rest, integrated over the impact area, and so is that area times half its loss in a head-on collision. It's for the elements' mean masses, and leaves out electronic stopping.", "values": [{"energy_eV": 100, "area_Å²": {"r²SCAN": 5.55, "LDA": 5.47, "PBE0": 5.57, "ωB97M-V": 5.59, "MP2": 5.57, "CCSD(T)": 5.64, "ZBL": 6.27, "Kr–C": 5.14, "Molière": 5.49}, "formulas'_errors_in_%_of_r²SCAN's_area": {"ZBL": 13.0, "Kr–C": -7.5, "Molière": -1.0}, "nuclear_stopping": {"La on Ta": {"energy_in_the_laboratory_eV": 177, "eV_Å²": {"r²SCAN": 482.0, "ZBL": 545.0}}, "Ta on La": {"energy_in_the_laboratory_eV": 230, "eV_Å²": {"r²SCAN": 628.0, "ZBL": 710.0}}}}, {"energy_eV": 300, "area_Å²": {"r²SCAN": 3.68, "LDA": 3.65, "PBE0": 3.69, "ωB97M-V": 3.69, "MP2": 3.69, "CCSD(T)": 3.72, "ZBL": 4.01, "Kr–C": 3.44, "Molière": 3.81}, "formulas'_errors_in_%_of_r²SCAN's_area": {"ZBL": 8.9, "Kr–C": -6.5, "Molière": 3.4}, "nuclear_stopping": {"La on Ta": {"energy_in_the_laboratory_eV": 530, "eV_Å²": {"r²SCAN": 959.0, "ZBL": 1040.0}}, "Ta on La": {"energy_in_the_laboratory_eV": 691, "eV_Å²": {"r²SCAN": 1250.0, "ZBL": 1360.0}}}}, {"energy_eV": 1000, "area_Å²": {"r²SCAN": 2.14, "LDA": 2.13, "PBE0": 2.14, "ωB97M-V": 2.15, "MP2": 2.15, "CCSD(T)": 2.15, "ZBL": 2.33, "Kr–C": 2.05, "Molière": 2.36}, "formulas'_errors_in_%_of_r²SCAN's_area": {"ZBL": 8.6, "Kr–C": -4.2, "Molière": 10.3}, "nuclear_stopping": {"La on Ta": {"energy_in_the_laboratory_eV": 1768, "eV_Å²": {"r²SCAN": 1860.0, "ZBL": 2020.0}}, "Ta on La": {"energy_in_the_laboratory_eV": 2303, "eV_Å²": {"r²SCAN": 2420.0, "ZBL": 2630.0}}}}, {"energy_eV": 3000, "area_Å²": {"r²SCAN": 1.21, "LDA": 1.21, "PBE0": 1.21, "ωB97M-V": 1.21, "ZBL": 1.32, "Kr–C": 1.18, "Molière": 1.4}, "formulas'_errors_in_%_of_r²SCAN's_area": {"ZBL": 9.0, "Kr–C": -2.6, "Molière": 15.2}, "nuclear_stopping": {"La on Ta": {"energy_in_the_laboratory_eV": 5303, "eV_Å²": {"r²SCAN": 3160.0, "ZBL": 3440.0}}, "Ta on La": {"energy_in_the_laboratory_eV": 6908, "eV_Å²": {"r²SCAN": 4110.0, "ZBL": 4480.0}}}}]}, "electronic_states": {"about": "In r²SCAN. The screening is the energy as a share of the bare nuclei's repulsion. The spin is the excess of electrons with one spin over those with the other, or 2S. Where S² is well over S(S + 1), the determinant mixes several spin states, and its spin needn't be the true ground state's. Other methods' spins are given where their lowest configuration's differs. A dipole is positive if the second atom's end is. The next configuration's energy is over the lowest's, and is given only where one that was run lies within 1 eV. It has to differ in its numbers of σ, π, δ or φ electrons, or of doubly filled orbitals.", "values": [{"distance_Å": 0.4, "screening": 0.0578, "electrons": "46 σ, 52 π, 24 δ, 8 φ", "spin": 0, "S²": 0.0, "highest_filled_level_eV": -3.75, "dipole_D": 0.62, "spin_in_other_methods": {"Hartree–Fock": 2}, "next_configuration_eV": 0.39, "starts_tried": 7}, {"distance_Å": 0.45, "screening": 0.0449, "electrons": "46 σ, 52 π, 24 δ, 8 φ", "spin": 0, "S²": 0.0, "highest_filled_level_eV": -5.05, "dipole_D": -0.85, "starts_tried": 8}, {"distance_Å": 0.5, "screening": 0.0356, "electrons": "46 σ, 52 π, 24 δ, 8 φ", "spin": 0, "S²": 0.0, "highest_filled_level_eV": -4.98, "dipole_D": -1.4, "starts_tried": 9}, {"distance_Å": 0.6, "screening": 0.0233, "electrons": "46 σ, 52 π, 24 δ, 8 φ", "spin": 0, "S²": 0.0, "highest_filled_level_eV": -2.17, "dipole_D": -2.54, "starts_tried": 18}, {"distance_Å": 0.7, "screening": 0.0155, "electrons": "46 σ, 53 π, 25 δ, 6 φ", "spin": 4, "S²": 6.03, "highest_filled_level_eV": -3.39, "dipole_D": -4.5, "next_configuration_eV": 0.08, "starts_tried": 34}, {"distance_Å": 0.8, "screening": 0.0105, "electrons": "46 σ, 56 π, 24 δ, 4 φ", "spin": 0, "S²": 0.0, "highest_filled_level_eV": -4.22, "dipole_D": -6.41, "starts_tried": 19}, {"distance_Å": 0.9, "screening": 0.00723, "electrons": "46 σ, 56 π, 24 δ, 4 φ", "spin": 0, "S²": 0.0, "highest_filled_level_eV": -4.33, "dipole_D": -6.14, "starts_tried": 16}, {"distance_Å": 1.0, "screening": 0.00504, "electrons": "46 σ, 56 π, 24 δ, 4 φ", "spin": 0, "S²": 0.0, "highest_filled_level_eV": -4.06, "dipole_D": -5.15, "starts_tried": 8}, {"distance_Å": 1.1, "screening": 0.00351, "electrons": "46 σ, 56 π, 24 δ, 4 φ", "spin": 0, "S²": 0.0, "highest_filled_level_eV": -4.04, "dipole_D": -3.81, "next_configuration_eV": 0.8, "starts_tried": 13}, {"distance_Å": 1.2, "screening": 0.00246, "electrons": "47 σ, 55 π, 24 δ, 4 φ", "spin": 2, "S²": 2.01, "highest_filled_level_eV": -3.82, "dipole_D": -1.86, "next_configuration_eV": 0.23, "starts_tried": 49}, {"distance_Å": 1.3, "screening": 0.0017, "electrons": "48 σ, 54 π, 24 δ, 4 φ", "spin": 2, "S²": 2.01, "highest_filled_level_eV": -3.94, "dipole_D": -1.41, "next_configuration_eV": 0.47, "starts_tried": 47}, {"distance_Å": 1.4, "screening": 0.00116, "electrons": "48 σ, 55 π, 23 δ, 4 φ", "spin": 2, "S²": 2.01, "highest_filled_level_eV": -3.49, "dipole_D": -1.6, "next_configuration_eV": 0.2, "starts_tried": 51}, {"distance_Å": 1.5, "screening": 0.000767, "electrons": "48 σ, 56 π, 22 δ, 4 φ", "spin": 0, "S²": 1.01, "highest_filled_level_eV": -3.68, "dipole_D": -1.42, "spin_in_other_methods": {"LDA": 2, "PBE0": 2, "ωB97M-V": 2, "Hartree–Fock": 2, "MP2": 2, "CCSD(T)": 2}, "next_configuration_eV": 0.31, "starts_tried": 50}, {"distance_Å": 1.6, "screening": 0.000478, "electrons": "48 σ, 56 π, 22 δ, 4 φ", "spin": 0, "S²": 1.01, "highest_filled_level_eV": -3.55, "dipole_D": -1.35, "spin_in_other_methods": {"LDA": 2, "PBE0": 2, "ωB97M-V": 2, "Hartree–Fock": 2, "MP2": 2, "CCSD(T)": 2}, "next_configuration_eV": 0.54, "starts_tried": 51}, {"distance_Å": 1.8, "screening": 0.000129, "electrons": "48 σ, 56 π, 22 δ, 4 φ", "spin": 0, "S²": 1.01, "highest_filled_level_eV": -2.99, "dipole_D": -1.76, "spin_in_other_methods": {"LDA": 2, "PBE0": 2, "ωB97M-V": 2, "Hartree–Fock": 2, "MP2": 2, "CCSD(T)": 2}, "next_configuration_eV": 0.5, "starts_tried": 54}, {"distance_Å": 2.0, "screening": -3e-05, "electrons": "49 σ, 56 π, 21 δ, 4 φ", "spin": 2, "S²": 2.03, "highest_filled_level_eV": -3.11, "dipole_D": -5.14, "spin_in_other_methods": {"MP2": 0}, "next_configuration_eV": 0.06, "starts_tried": 56}, {"distance_Å": 2.2, "screening": -0.000107, "electrons": "49 σ, 56 π, 21 δ, 4 φ", "spin": 2, "S²": 2.05, "highest_filled_level_eV": -3.32, "dipole_D": -5.03, "spin_in_other_methods": {"MP2": 0}, "next_configuration_eV": 0.49, "starts_tried": 57}]}, "convergence_with_the_basis": [{"distance_Å": 0.6, "r²SCAN_eV": {"double_zeta": 2372.2, "triple_zeta": 2331.3, "quadruple_zeta": 2314.8}, "triple_over_quadruple_in_%": 0.7}, {"distance_Å": 1.0, "r²SCAN_eV": {"double_zeta": 310.4, "triple_zeta": 301.9, "quadruple_zeta": 298.4}, "triple_over_quadruple_in_%": 1.2}, {"distance_Å": 1.5, "r²SCAN_eV": {"double_zeta": 31.17, "triple_zeta": 30.64, "quadruple_zeta": 29.99}, "triple_over_quadruple_in_%": 2.2}, {"distance_Å": 1.8, "r²SCAN_eV": {"double_zeta": 4.617, "triple_zeta": 4.308, "quadruple_zeta": 4.128}, "triple_over_quadruple_in_%": 4.4}], "against_VASP": {"about": "How close VASP's PAW files can come. These are other runs than those above: r²SCAN without spin and with Fermi smearing of 0.3 eV, for the pair and its atoms, so that both codes treat spin and occupations alike. The values are free energies. VASP had its PBE-made files, a cubic box of 11 Å and the stated cutoff. Its error is against PySCF with all electrons, and includes those of its frozen cores, its overlapping spheres, its cutoff and its box, and that of PySCF's basis. The box's reached 3.5% in tests with Cs, at 3 eV. VASP's error is given as a percentage only where the all-electron repulsion is over 3 eV. A null is a run that didn't converge or finish, as VASP's may not where its spheres overlap far.", "values": [{"distance_Å": 1.1, "all_electrons_eV": 190.5, "VASP_eV": {"La_s and Ta at 400 eV": 82.63, "La and Ta_pv at 400 eV": 135.0, "La_GW and Ta_sv_GW at 900 eV": 187.2}, "error_in_%": {"La_s and Ta at 400 eV": -56.6, "La and Ta_pv at 400 eV": -29.2, "La_GW and Ta_sv_GW at 900 eV": -1.8}}, {"distance_Å": 1.2, "all_electrons_eV": 121.9, "VASP_eV": {"La_s and Ta at 400 eV": 58.37, "La and Ta_pv at 400 eV": 100.3, "La_GW and Ta_sv_GW at 900 eV": 124.0}, "error_in_%": {"La_s and Ta at 400 eV": -52.1, "La and Ta_pv at 400 eV": -17.7, "La_GW and Ta_sv_GW at 900 eV": 1.8}}, {"distance_Å": 1.3, "all_electrons_eV": 77.63, "VASP_eV": {"La_s and Ta at 400 eV": 40.85, "La and Ta_pv at 400 eV": 72.32, "La_GW and Ta_sv_GW at 900 eV": 80.64}, "error_in_%": {"La_s and Ta at 400 eV": -47.4, "La and Ta_pv at 400 eV": -6.8, "La_GW and Ta_sv_GW at 900 eV": 3.9}}, {"distance_Å": 1.4, "all_electrons_eV": 48.76, "VASP_eV": {"La_s and Ta at 400 eV": 28.2, "La and Ta_pv at 400 eV": 49.58, "La_GW and Ta_sv_GW at 900 eV": 51.06}, "error_in_%": {"La_s and Ta at 400 eV": -42.2, "La and Ta_pv at 400 eV": 1.7, "La_GW and Ta_sv_GW at 900 eV": 4.7}}, {"distance_Å": 1.5, "all_electrons_eV": 29.76, "VASP_eV": {"La_s and Ta at 400 eV": 18.89, "La and Ta_pv at 400 eV": 31.76, "La_GW and Ta_sv_GW at 900 eV": 31.11}, "error_in_%": {"La_s and Ta at 400 eV": -36.5, "La and Ta_pv at 400 eV": 6.7, "La_GW and Ta_sv_GW at 900 eV": 4.5}}, {"distance_Å": 1.6, "all_electrons_eV": 17.18, "VASP_eV": {"La_s and Ta at 400 eV": 11.69, "La and Ta_pv at 400 eV": 18.72, "La_GW and Ta_sv_GW at 900 eV": 17.85}, "error_in_%": {"La_s and Ta at 400 eV": -32.0, "La and Ta_pv at 400 eV": 9.0, "La_GW and Ta_sv_GW at 900 eV": 3.9}}, {"distance_Å": 1.8, "all_electrons_eV": 3.534, "VASP_eV": {"La_s and Ta at 400 eV": 2.005, "La and Ta_pv at 400 eV": 3.988, "La_GW and Ta_sv_GW at 900 eV": 3.663}, "error_in_%": {"La_s and Ta at 400 eV": -43.3, "La and Ta_pv at 400 eV": 12.9, "La_GW and Ta_sv_GW at 900 eV": 3.7}}, {"distance_Å": 2.0, "all_electrons_eV": -1.917, "VASP_eV": {"La_s and Ta at 400 eV": -2.422, "La and Ta_pv at 400 eV": -1.792, "La_GW and Ta_sv_GW at 900 eV": -1.888}}, {"distance_Å": 2.2, "all_electrons_eV": -3.774, "VASP_eV": {"La_s and Ta at 400 eV": -3.969, "La and Ta_pv at 400 eV": -3.721, "La_GW and Ta_sv_GW at 900 eV": -3.759}}, {"distance_Å": 2.4, "all_electrons_eV": -4.171, "VASP_eV": {"La_s and Ta at 400 eV": -4.248, "La and Ta_pv at 400 eV": -4.132, "La_GW and Ta_sv_GW at 900 eV": -4.152}}]}, "notes_on_the_results": {"doubts": ["At 1.6, 1.8 Å MP2 is over 1.5 eV and over 10% from CCSD(T), so its second order isn't enough there."]}, "run_times": ["a free atom's levels in PySCF, in r²SCAN and then Hartree–Fock, to choose its frozen core, 2 runs (1 atoms): 37 to 38 s each on 16 vCPUs (AMD EPYC).", "all-electron runs of a free atom in PySCF: a search of its configurations in r²SCAN, and then LDA, PBE0, ωB97M-V, Hartree–Fock, MP2 and CCSD(T), 2 runs (1 atoms): 388 to 1,109 s each on 16 vCPUs (Intel Xeon).", "all-electron runs of the pair at each distance in PySCF: a search of its configurations in r²SCAN, and then LDA, PBE0, ωB97M-V, Hartree–Fock, MP2 and CCSD(T) (2 atoms): 26,533 s on 32 vCPUs (AMD EPYC).", "a search of the pair's configurations, in all-electron Hartree–Fock in PySCF (2 atoms): 12,314 s on 32 vCPUs (AMD EPYC).", "all-electron runs of a free atom in PySCF, from each high-spin filling of its s and d orbitals: r²SCAN, LDA, PBE0, ωB97M-V, Hartree–Fock, MP2 and CCSD(T), 2 runs (1 atoms): 281 to 570 s each on 16 vCPUs (AMD EPYC, Intel Xeon).", "all-electron r²SCAN single points without spin in PySCF, of the pair and its atoms (2 atoms): 653 s on 16 vCPUs (AMD EPYC)."]}